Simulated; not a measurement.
{"formula": "Ca3Cu2Si3", "space_group": "Cmcm", "property": "Bader charges", "method": {"name": "r²SCAN, with Bader's analysis of the density", "program": "our DFT code", "known_error": "In our tests on over 100 crystals, our DFT code's and VASP's mean charges of an element differed by 0.01 e in the median, and by about 0.3 e at most, in perchlorates, where our DFT code's match a calculation with all the electrons."}, "notes": ["Sites are numbered by element in the order of the structure's list, and are given only where an element's atoms differ by 0.05 e or more.", "A Bader charge is not an oxidation state: in a salt it's usually smaller, and in an alloy it also counts how the atoms share the space.", "Our own script averages the atoms' charges, and gives any maximum of the density on a bond between two like atoms of a non-metal or metalloid to those atoms.", "Electrons between the atoms, as in an electride, count as an atom's unless the density has a maximum there."], "values": {"mean_charges_e": {"Ca": 1.39, "Cu": -0.61, "Si": -0.98}, "charges_of_unlike_sites_e": {"Si1": -1.33, "Si2": -0.81}, "mean_basin_volumes_Å3": {"Ca": 14.2, "Cu": 20.1, "Si": 28.0}}, "structure": {"cell": {"a": 4.061, "b": 10.859, "c": 15.161}, "sites": [["Ca", "4c", 0, 0.0591, 0.25], ["Ca", "8f", 0, 0.3529, 0.0957], ["Cu", "8f", 0, 0.3575, 0.6185], ["Si", "4c", 0, 0.7683, 0.25], ["Si", "8f", 0, 0.0747, 0.0546]], "relaxed_in": "r²SCAN", "starting_structure": "a calculated one from the Alexandria database"}, "ground_state": {"method": "r²SCAN", "program": "our DFT code", "energy_above_hull_meV_per_atom": 17, "magnetic_order": "none"}, "run_times": {"this_property": ["Our DFT code, r²SCAN single point with Bader charges (16 atoms, 288 k-points): 18 s on 16 vCPUs (AMD EPYC)."]}}